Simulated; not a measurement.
{"formula": "Sc3TiC2S2", "space_group": "P3m1", "property": "plasma frequency and Fermi velocity", "method": {"name": "r²SCAN", "program": "The DFT code and BoltzTraP2 26.3.1", "known_error": "In our tests on 28 metals, its plasma frequencies missed the measured ones by 13% in the median and were mostly too high, most of all in the magnets Fe and FeSn, at 1.7 and 2.6 times the measured."}, "notes": ["BoltzTraP2 interpolated the bands from 558 irreducible k-points. The sums over the Fermi surface are at 300 K, without spin–orbit coupling. The plasma frequency is Drude's, unscreened. All electrons are taken to have one mean free path λ, which isn't calculated. Correlations that make electrons heavier are left out."], "structure": {"cell": {"a": 3.377, "c": 11.766}, "sites": [["Sc", "1a", 0, 0, 0], ["Sc", "1a", 0, 0, 0.2994], ["Sc", "1b", "1/3", "2/3", 0.5076], ["Ti", "1b", "1/3", "2/3", 0.8006], ["C", "1c", "2/3", "1/3", 0.4051], ["C", "1c", "2/3", "1/3", 0.8908], ["S", "1a", 0, 0, 0.6624], ["S", "1b", "1/3", "2/3", 0.1485]], "relaxed_in": "r²SCAN", "starting_structure": "a calculated one from the Open Quantum Materials Database"}, "values": {"plasma_frequency_eV": 2.79, "rms_fermi_velocity_1e5_m_per_s": 3.74, "resistivity_times_mean_free_path_1e-16_ohm_m2": 24.4, "lowest_plasma_frequency_eV": 0.77, "highest_plasma_frequency_eV": 3.37, "resistivity_times_mean_free_path_along_best_axis_1e-16_ohm_m2": 16.9, "resistivity_times_mean_free_path_along_worst_axis_1e-16_ohm_m2": 199}, "ground_state": {"method": "r²SCAN", "program": "dft", "energy_above_hull_meV_per_atom": 98, "magnetic_order": "none"}, "notes_on_the_results": {"notes": ["The plasma frequency is 3.37 eV in the ab plane and 0.77 along c, with a root mean square of 2.79. On their own k-mesh, these sums have 0.31 states per eV and atom at the Fermi level.", "The resistivity times λ is 16.9 × 10⁻¹⁶ Ω m² in the ab plane and 199 along c, with a harmonic mean of 24.4."]}, "run_times": {"this_property": ["r²SCAN single point with band energies (8 atoms, 576 k-points, bands at 88 k-points): 13 s on 4 vCPUs (AMD EPYC).", "r²SCAN single point with band energies, 4 runs (8 atoms, 576 k-points): from 8 s to 11 s (both of those: bands at 320 k-points) on 16 vCPUs (AMD EPYC), summing to 39 s.", "BoltzTraP2, band interpolation and Boltzmann transport, 3 runs (8 atoms, 2 bands): from 2 s (220 irreducible k-points) to 3 s (558 irreducible k-points) on 4 vCPUs (Intel Xeon), summing to 8 s.", "Together these used 12 vCPU-minutes."]}}